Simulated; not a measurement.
{"formula": "CuAlO2", "space_group": "P6_3/mmc", "property": "core-level shift in X-ray photoemission", "of": {"line": "O 1s", "reference": "IrO₂, in space group 136"}, "method": {"name": "r²SCAN without spin–orbit coupling, with a core electron taken out of one atom in a supercell of 72 atoms, and the valence electrons relaxed (ΔSCF). Our own script subtracts the reference crystal's result", "program": "VASP 6.6.1, with our DFT code and pydefect 0.10.1 for a charged supercell's images", "known_error": "In our tests on 16 lines of oxides with a gap, 11 shifts were 0.4 to 1.5 eV above the measured ones, by 1.1 on average, and the others, which were Ti's and those of the narrow-gap Bi₂O₂Se, were up to 0.8 below them."}, "notes": ["The hole leaves the supercell charged. The screening part includes a correction of +0.40 eV for its periodic images, with the electrons' permittivity of 4.2 to 5.8 that our DFT code gives in r²SCAN.", "Counted from the valence band's top, as the known error's measurements of such crystals are too, a shift tells as much of that top as of the atom's charge. Counted from the Fermi level, as most spectra are, the line would lie higher by up to that top's real distance from the conduction band. The top is r²SCAN's, whose error differs between kinds of state, so a small shift between two crystals with unlike tops may be the functional's.", "A positive shift is a higher binding energy than the reference's. The initial-state part is from the level's depth in the ground state, and the screening part is positive where the hole is screened less well than in the reference. Satellites, vibrations and surfaces are left out.", "The level's depth is from the crystal's own cell, and the screening part from two runs of the supercell with the same settings, with the hole and without. There the hole's atom is a species of its own, and the others may have softer PAW files.", "The reference was calculated at its measured structure.", "The remaining notes are on the crystal's structure and ground state.", "r²SCAN puts Cu's and Ag's filled d levels too high, so such a compound's gap is typically 0.8 to 1.5 eV too narrow, and can close."], "values": {"binding_energy_from_the_valence_band_top_eV": 530.63, "binding_energy_shift_eV": 0.63, "initial_state_part_eV": -1.4, "screening_part_eV": 2.02, "counted_from": "the valence band's top", "reference_counted_from": "the Fermi level"}, "structure": {"cell": {"a": 2.845, "c": 11.295}, "sites": [["Cu", "2c", "1/3", "2/3", 0.25], ["Al", "2a", 0, 0, 0], ["O", "4f", "1/3", "2/3", 0.0853]], "relaxed_in": "r²SCAN", "starting_structure": "a measured one from the Crystallography Open Database"}, "ground_state": {"method": "r²SCAN", "program": "our DFT code", "energy_above_hull_meV_per_atom": 0, "magnetic_order": "none"}, "run_times": {"this_property": ["Our DFT code, r²SCAN DFPT permittivity and Born charges with their ground state (8 atoms, 300 k-points, 400-point k-mesh for the field's response in a reduced basis): 81 s on 4 vCPUs (Intel Xeon).", "pydefect, image-charge correction: 2 s on 4 vCPUs (AMD EPYC).", "Its runs, timed or not, include those on its reference."]}}